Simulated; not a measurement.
{"formula": "La2PTe", "space_group": "R-3m", "property": "Bader charges", "method": {"name": "r²SCAN+rVV10, with Bader's analysis of the density", "program": "our DFT code", "known_error": "In our tests on over 100 crystals, our DFT code's and VASP's mean charges of an element differed by 0.01 e in the median, and by about 0.3 e at most, in perchlorates, where our DFT code's match a calculation with all the electrons."}, "notes": ["A Bader charge is not an oxidation state: in a salt it's usually smaller, and in an alloy it also counts how the atoms share the space.", "Our own script averages the atoms' charges, and gives any maximum of the density on a bond between two like atoms of a non-metal or metalloid to those atoms.", "Electrons between the atoms, as in an electride, count as an atom's unless the density has a maximum there.", "The values leave out spin–orbit coupling."], "structure": {"cell": {"a": 4.358, "c": 22.256}, "sites": [["La", "6c", 0, 0, 0.261], ["P", "3a", 0, 0, 0], ["Te", "3b", 0, 0, 0.5]], "relaxed_in": "r²SCAN+rVV10", "starting_structure": "a calculated one from the Alexandria database"}, "values": {"mean_charges_e": {"La": 1.6, "P": -1.87, "Te": -1.33}, "mean_basin_volumes_Å3": {"La": 23.5, "P": 33.2, "Te": 41.9}}, "ground_state": {"method": "r²SCAN+rVV10", "program": "our DFT code", "energy_above_hull_meV_per_atom": 0, "magnetic_order": "none"}, "run_times": {"this_property": ["Our DFT code, r²SCAN+rVV10 single point with Bader charges (4 atoms, 2,025 k-points): 23 s on 4 vCPUs (AMD EPYC)."]}}